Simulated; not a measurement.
{"formula": "Au2ZnGa", "space_group": "P4/mmm", "property": "orbital make-up of the electronic states", "method": {"name": "r²SCAN, with Löwdin's projections of the states", "program": "our DFT code", "known_error": "In our tests on 61 crystals, our DFT code and VASP agreed within 0.05 eV on a centre and 1 point on a share nine times in ten, but another choice of orbitals often changes a share by 10 to 60% of itself, and typically moves a centre by 0.1 eV, or by 0.3 for an early metal's d and 0.7 for a metal's p."}, "notes": ["Our DFT code projects the states on free atoms' orbitals, made orthogonal by Löwdin's method, and our own script averages over energy, so counts and shares are approximate.", "A shell's centre is the mean energy of the middle 80% of its filled states, over all its element's atoms, and its marks are the means around their 10% and 90% points. Its count includes its share of the bonds, so a formally empty shell has one too.", "In our tests against measurement (in arXiv:1505.05245 and arXiv:2007.11150), r²SCAN put the d states of Zn and Cd 1.6 to 3.2 eV too high.", "Energies are from the Fermi level, and states are counted down to −12 eV, or −17 for Zn 3d, Ga 4s and Ga 4p. A shell may have gaps between its marks, so its centre is a mean and needn't be a level. Weight in a distant band can pull a mark far out, and the centre too.", "Densities of states are of both spins, and are converged to about 5%, except beside narrow peaks and in dips. Those at the Fermi level are averaged over about 0.1 eV, so beside a steep edge they take in its tail.", "These states are calculated without spin–orbit coupling, which would split Au 5d."], "caution": "Some of these results are doubtful; see the notes after them.", "structure": {"cell": {"a": 3.388, "c": 5.743}, "sites": [["Au", "2g", 0, 0, 0.2446], ["Zn", "1c", 0.5, 0.5, 0], ["Ga", "1d", 0.5, 0.5, 0.5]], "relaxed_in": "r²SCAN", "starting_structure": "a calculated one from the Alexandria database"}, "values": {"filled_shells": {"Au 5d": {"electrons_per_atom": 9.7, "centre_eV": -5.07, "lower_mark_eV": -6.9, "upper_mark_eV": -3.5}, "Zn 3d": {"electrons_per_atom": 10.0, "centre_eV": -7.94, "lower_mark_eV": -8.2, "upper_mark_eV": -7.0}, "Ga 4s": {"electrons_per_atom": 1.5, "centre_eV": -6.09, "lower_mark_eV": -9.9, "upper_mark_eV": -0.7}, "Ga 4p": {"electrons_per_atom": 2.4, "centre_eV": -4.42, "lower_mark_eV": -8.5, "upper_mark_eV": -0.7}}, "states_at_the_fermi_level_per_eV_per_atom": 0.26, "mean_states_per_eV_per_atom_in_ranges_from_the_fermi_level": {"−1.5 to 0 eV": 0.33, "−0.3 to 0 eV": 0.29, "0 to 0.3 eV": 0.25, "0 to 1.5 eV": 0.25}, "shares_at_the_fermi_level_percent": {"Ga 4p": 28, "Ga 4s": 15, "Au 5d": 15, "Zn 3d": 1, "the rest": 42}, "states_at_the_fermi_level_per_eV_per_atom_of_its_element": {"Au 5d": 0.075, "Zn 3d": 0.006, "Ga 4s": 0.16, "Ga 4p": 0.29}}, "ground_state": {"method": "r²SCAN", "program": "our DFT code", "energy_above_hull_meV_per_atom": 109, "magnetic_order": "none"}, "notes_on_the_results": {"notes": ["Within 1.5 eV of the Fermi level the density of states, per eV and atom and averaged over about 0.1 eV, is highest (0.38) at −0.90 eV. Within 1.5 eV of the Fermi level it is lowest (0.20) at +0.60 eV.", "The rest of the states lies in shells that aren't named, such as most elements' outer s, or in no orbital, as between the atoms. At the Fermi level it is so large that the named shells are a poor description. Most metals' empty p shells aren't projected on, so their neighbours' counts and shares take in part of that weight.", "The remaining notes are on the crystal's structure and ground state.", "The crystal's relaxation moved far from the starting structure.", "Another structure of this formula, one built by analogy with a form of MgAu₂Ga, in space group P6_3/mmc, lies 22 meV per atom below the crystal."]}, "run_times": {"this_property": ["Our DFT code, r²SCAN single point with density of states (4 atoms, 726 k-points, 4,332-point k-mesh for the density of states): 17 s on 4 vCPUs (Intel Xeon)."]}}